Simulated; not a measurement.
{"material": "amorphous Er₀.₇Zn₀.₃O₁.₃₅ on Si", "family": "amorphous insulators on silicon, germanium and other cubic channels", "design": {"channel": "Si", "host": "Er", "guest": "Zn", "share": 0.3, "nitrogen": 0}, "what": "one cell of amorphous Er₀.₇Zn₀.₃O₁.₃₅", "formula": "Er32Zn14O62", "method": "Quenched from the melt with the learned potential PET-MAD, which also gave the vibrations, and relaxed with its cell in r²SCAN (our DFT code). The gap with vibrations is from one snapshot, so its difference from the gap at rest is noisy. A gap is at Γ. It passes over one filled level for every 20 anions, and up to as many empty ones that are spread over fewer than ten atoms. The optical permittivity is from r²SCAN in VASP.", "check_against_measurements": {"summary": "This method failed its check, against internal photoemission from one group on 12 channels and photoemission from seven groups on silicon. Between channels, a change in the insulator's conduction edge over the channel's valence edge was 0.68 eV off (root mean square), where 0.5 was allowed and predicting no change gives 0.70. A change of insulator was 0.69 eV off for electrons, against 0.64, and 0.87 for holes, against 0.92. Without silica, both were about twice as far off as predicting no change. Against internal photoemission, the conduction edges of insulators other than silica lay 0.5 eV too low on silicon, on average, and 0.5 eV too high on germanium. Barriers for holes were 0.7 eV too high on average, and Al₂O₃'s and HfO₂'s on silicon 0.9 to 2.3 eV too high. Nine of the alloy channels weren't compared, SiGe among them. The channel's gap, which the barrier for electrons subtracts, is unchecked, as are the density, the permittivity and the bonds.", "properties": {}}, "known_limit": "Where our DFT code holds a lanthanide's 4f shell in the core, it uses pslibrary's PAW files with an added f projector. That projector was set by agreement with VASP, so a repeat in VASP isn't wholly independent.", "caveats": ["The learned potential treated Er as Y. DFT has Er with its 4f shell in the core, so the edges leave out any 4f levels.", "By our own rule, a cell is partly crystallised if its cations' strongest Bragg peak is over half a perfect crystal's. Glassy ones have 0.15 to 0.4 of it, and some lie between.", "The hybrid's gaps of these glasses can miss those of real films by about 2 eV either way. Silica's is 9.9 eV against a measured 8.9 (Afanas'ev and Stesmans, 2000)."], "quench_ps": 14.1, "partly_crystallised": false, "density_g_cm3": 8.262, "optical_permittivity_zz": 3.962, "gap_ev": {"r2scan": 3.234, "hse06": 4.284, "dielectric_dependent_pbe0": 5.037, "dielectric_dependent_pbe0_with_vibrations": 4.838}, "cations": {"Er": {"anions_around": 6.125, "median_bond_angstrom": 2.253}, "Zn": {"anions_around": 3.929, "median_bond_angstrom": 1.979}}, "largest_force_left_ev_angstrom": 0.032, "structure_from_learned_potential": {"lattice_angstrom": [[11.494, 0.0, 0.0], [0.0, 11.494, 0.0], [0.0, 0.0, 11.494]], "sites_fractional": [["Er", 0.831, 0.2079, 0.7133], ["Er", 0.0771, 0.9521, 0.217], ["Er", 0.5085, 0.0215, 0.1153], ["O", 0.9461, 0.8585, 0.3313], ["Er", 0.7198, 0.5418, 0.8596], ["O", 0.894, 0.599, 0.8893], ["Er", 0.6467, 0.4194, 0.6101], ["Zn", 0.4441, 0.5456, 0.8334], ["O", 0.4919, 0.3996, 0.7362], ["O", 0.4492, 0.7661, 0.4259], ["O", 0.0728, 0.336, 0.3988], ["Er", 0.5887, 0.7144, 0.5553], ["O", 0.9837, 0.3013, 0.8384], ["O", 0.2397, 0.3631, 0.8341], ["O", 0.4515, 0.0273, 0.5315], ["O", 0.9288, 0.1399, 0.3578], ["Zn", 0.234, 0.1787, 0.1749], ["Zn", 0.3059, 0.8062, 0.1264], ["Er", 0.0562, 0.4867, 0.8172], ["Er", 0.3101, 0.4154, 0.6395], ["Er", 0.0244, 0.7283, 0.451], ["Er", 0.9766, 0.4602, 0.5297], ["O", 0.7117, 0.8476, 0.608], ["O", 0.4447, 0.9743, 0.287], ["Zn", 0.3326, 0.0764, 0.6455], ["O", 0.2175, 0.9538, 0.6083], ["O", 0.1709, 0.8378, 0.8172], ["Er", 0.9721, 0.1682, 0.9793], ["Er", 0.301, 0.9082, 0.4312], ["O", 0.9571, 0.7017, 0.1218], ["O", 0.3368, 0.1071, 0.0581], ["O", 0.1139, 0.3987, 0.6435], ["O", 0.6826, 0.6022, 0.685], ["O", 0.741, 0.3747, 0.7774], ["O", 0.2132, 0.727, 0.4995], ["Zn", 0.5311, 0.096, 0.8589], ["O", 0.7602, 0.0846, 0.5685], ["Er", 0.1378, 0.2274, 0.7452], ["O", 0.2604, 0.2193, 0.5877], ["Er", 0.7563, 0.2123, 0.4229], ["Er", 0.7804, 0.9398, 0.9375], ["O", 0.6966, 0.4639, 0.0283], ["O", 0.4659, 0.8133, 0.6947], ["O", 0.312, 0.2511, 0.3177], ["O", 0.9783, 0.4446, 0.1113], ["Er", 0.672, 0.3114, 0.1337], ["Er", 0.2613, 0.9785, 0.9303], ["O", 0.6094, 0.9499, 0.848], ["O", 0.9129, 0.8428, 0.8351], ["O", 0.6249, 0.1679, 0.7327], ["O", 0.8464, 0.0911, 0.8617], ["Er", 0.3172, 0.6461, 0.348], ["Zn", 0.6015, 0.3046, 0.8336], ["O", 0.3294, 0.5858, 0.7213], ["O", 0.8316, 0.2098, 0.1132], ["O", 0.5586, 0.2202, 0.9745], ["O", 0.7301, 0.6348, 0.1775], ["O", 0.7109, 0.0411, 0.3302], ["O", 0.1984, 0.5275, 0.2484], ["O", 0.6995, 0.7914, 0.368], ["Zn", 0.8249, 0.0709, 0.2102], ["Er", 0.0431, 0.9536, 0.7212], ["O", 0.2225, 0.8079, 0.2802], ["O", 0.1089, 0.0805, 0.8681], ["Er", 0.1008, 0.1588, 0.4666], ["Er", 0.5537, 0.5893, 0.0945], ["Er", 0.4596, 0.1529, 0.3869], ["O", 0.0087, 0.1296, 0.635], ["O", 0.7828, 0.3662, 0.2955], ["O", 0.5366, 0.1948, 0.213], ["O", 0.5295, 0.4431, 0.2248], ["O", 0.1853, 0.0368, 0.353], ["O", 0.6116, 0.5414, 0.4624], ["Er", 0.769, 0.5605, 0.3506], ["Er", 0.8047, 0.8106, 0.1975], ["Er", 0.3665, 0.2768, 0.9423], ["Zn", 0.0408, 0.5756, 0.2058], ["O", 0.669, 0.9101, 0.0982], ["O", 0.564, 0.6566, 0.9096], ["O", 0.2781, 0.3335, 0.0999], ["Zn", 0.561, 0.869, 0.3351], ["O", 0.4133, 0.8772, 0.0042], ["O", 0.381, 0.6559, 0.1541], ["O", 0.1593, 0.8762, 0.0599], ["O", 0.9741, 0.5601, 0.3581], ["O", 0.0094, 0.6023, 0.6657], ["Er", 0.044, 0.7542, 0.9551], ["Er", 0.6015, 0.9959, 0.6517], ["Er", 0.8566, 0.7157, 0.6836], ["Zn", 0.5076, 0.811, 0.8664], ["O", 0.4316, 0.4675, 0.9835], ["O", 0.9055, 0.9638, 0.1], ["O", 0.1467, 0.5976, 0.9447], ["O", 0.3666, 0.1082, 0.8117], ["O", 0.8451, 0.6421, 0.507], ["O", 0.348, 0.4731, 0.4512], ["Er", 0.2793, 0.7608, 0.6796], ["Er", 0.9641, 0.3048, 0.2373], ["O", 0.5731, 0.2896, 0.4652], ["O", 0.8231, 0.344, 0.5553], ["Er", 0.8165, 0.9309, 0.4655], ["Zn", 0.8582, 0.5546, 0.0668], ["Er", 0.264, 0.5205, 0.0656], ["Zn", 0.5046, 0.4317, 0.3916], ["Zn", 0.224, 0.3942, 0.3561], ["Zn", 0.4166, 0.3224, 0.1955], ["O", 0.9586, 0.8526, 0.5817], ["O", 0.0734, 0.1545, 0.1483]]}, "structure_after_r2scan": {"lattice_angstrom": [[11.22, 0.102, -0.302], [0.102, 11.217, -0.164], [-0.302, -0.164, 11.604]], "sites_fractional": [["Er", 0.8373, 0.2312, 0.7236], ["Er", 0.0787, 0.9428, 0.2089], ["Er", 0.4947, 0.0028, 0.1173], ["O", 0.9512, 0.8557, 0.325], ["Er", 0.7401, 0.5622, 0.8642], ["O", 0.9175, 0.6201, 0.8363], ["Er", 0.6519, 0.4375, 0.6143], ["Zn", 0.4275, 0.5486, 0.8362], ["O", 0.4941, 0.4227, 0.7225], ["O", 0.4528, 0.7636, 0.4242], ["O", 0.0738, 0.3194, 0.3989], ["Er", 0.562, 0.7214, 0.5819], ["O", 0.9943, 0.3349, 0.8308], ["O", 0.2517, 0.3714, 0.832], ["O", 0.4609, 0.0285, 0.5347], ["O", 0.9216, 0.1182, 0.3786], ["Zn", 0.2355, 0.1624, 0.1876], ["Zn", 0.3021, 0.7951, 0.1167], ["Er", 0.0916, 0.5201, 0.7949], ["Er", 0.314, 0.4154, 0.6309], ["Er", 0.0241, 0.7291, 0.4586], ["Er", 0.9809, 0.4593, 0.5164], ["O", 0.7004, 0.849, 0.5896], ["O", 0.4473, 0.9619, 0.2853], ["Zn", 0.3377, 0.0743, 0.6465], ["O", 0.2081, 0.97, 0.5838], ["O", 0.1436, 0.856, 0.8089], ["Er", 0.9931, 0.2201, 0.9805], ["Er", 0.304, 0.9088, 0.427], ["O", 0.9439, 0.6557, 0.1017], ["O", 0.3347, 0.0983, 0.0606], ["O", 0.1169, 0.4093, 0.6358], ["O", 0.687, 0.6191, 0.6947], ["O", 0.7405, 0.3941, 0.7819], ["O", 0.2173, 0.7341, 0.4838], ["Zn", 0.5402, 0.0993, 0.8634], ["O", 0.7725, 0.0916, 0.5842], ["Er", 0.1397, 0.2426, 0.7434], ["O", 0.2604, 0.2244, 0.5939], ["Er", 0.7645, 0.2222, 0.4407], ["Er", 0.7928, 0.9766, 0.9537], ["O", 0.6994, 0.4523, 0.016], ["O", 0.4352, 0.7967, 0.7015], ["O", 0.3343, 0.2451, 0.3178], ["O", 0.9697, 0.3896, 0.112], ["Er", 0.6712, 0.306, 0.1315], ["Er", 0.256, 0.9753, 0.9246], ["O", 0.6206, 0.948, 0.8474], ["O", 0.8881, 0.8639, 0.8313], ["O", 0.6359, 0.1792, 0.7486], ["O", 0.8792, 0.1114, 0.8652], ["Er", 0.3155, 0.6446, 0.3425], ["Zn", 0.5963, 0.3274, 0.8374], ["O", 0.2892, 0.584, 0.7342], ["O", 0.8141, 0.1695, 0.1134], ["O", 0.555, 0.2353, 0.9715], ["O", 0.7214, 0.6217, 0.1811], ["O", 0.6771, 0.0545, 0.3664], ["O", 0.2007, 0.5137, 0.2457], ["O", 0.7229, 0.7883, 0.3526], ["Zn", 0.739, 0.0657, 0.216], ["Er", 0.007, 0.9792, 0.7403], ["O", 0.2241, 0.8069, 0.271], ["O", 0.1227, 0.1134, 0.8792], ["Er", 0.1064, 0.1363, 0.4823], ["Er", 0.5499, 0.5794, 0.0866], ["Er", 0.4882, 0.1382, 0.3846], ["O", 0.0048, 0.145, 0.6412], ["O", 0.7862, 0.3551, 0.2989], ["O", 0.5505, 0.1784, 0.2031], ["O", 0.5352, 0.4354, 0.2227], ["O", 0.1905, 0.0434, 0.3413], ["O", 0.6041, 0.5543, 0.4695], ["Er", 0.7551, 0.574, 0.3609], ["Er", 0.821, 0.7906, 0.188], ["Er", 0.3588, 0.2648, 0.9461], ["Zn", 0.0373, 0.5454, 0.2044], ["O", 0.6849, 0.9315, 0.1163], ["O", 0.5663, 0.6525, 0.912], ["O", 0.2717, 0.3231, 0.0976], ["Zn", 0.5678, 0.851, 0.342], ["O", 0.4145, 0.8673, 0.9979], ["O", 0.3834, 0.6472, 0.1573], ["O", 0.1622, 0.8764, 0.0514], ["O", 0.9674, 0.5682, 0.3503], ["O", 0.0548, 0.6459, 0.6398], ["Er", 0.0214, 0.7621, 0.9573], ["Er", 0.6203, 0.0121, 0.6537], ["Er", 0.8621, 0.7245, 0.6787], ["Zn", 0.5076, 0.8107, 0.8618], ["O", 0.4274, 0.4619, 0.9829], ["O", 0.924, 0.8967, 0.0742], ["O", 0.1512, 0.6121, 0.9547], ["O", 0.3693, 0.1002, 0.8148], ["O", 0.8541, 0.621, 0.5184], ["O", 0.3471, 0.4757, 0.4529], ["Er", 0.2358, 0.7577, 0.6728], ["Er", 0.9571, 0.2597, 0.2494], ["O", 0.5813, 0.2934, 0.4707], ["O", 0.8286, 0.356, 0.566], ["Er", 0.8202, 0.9395, 0.458], ["Zn", 0.8433, 0.5123, 0.0971], ["Er", 0.2628, 0.5133, 0.0671], ["Zn", 0.505, 0.4311, 0.3899], ["Zn", 0.2264, 0.3796, 0.3563], ["Zn", 0.42, 0.3106, 0.1926], ["O", 0.9537, 0.8678, 0.5823], ["O", 0.0688, 0.1382, 0.1454]]}, "run_times": ["r²SCAN and HSE06 on the channel's crystal in our DFT code (8 atoms): 26 s on 16 vCPUs (Intel Xeon).", "melt, quench and vibrations of the glass with PET-MAD, 6 runs (108 atoms): 1,760 to 2,204 s each on 4 vCPUs (AMD EPYC).", "r²SCAN relaxation of the glass in our DFT code, 6 runs (108 atoms): 135 to 1,040 s each on 16 vCPUs (AMD EPYC, Intel Xeon).", "levels of the glass in our DFT code, once with HSE06 and twice with dielectric-dependent PBE0, 6 runs (108 atoms): 291 to 541 s each on 16 vCPUs (AMD EPYC, Intel Xeon).", "melt and quench of the insulator on the channel with PET-MAD, 10 runs (224 atoms): 713 to 1,513 s each on 16 vCPUs (AMD EPYC, Intel Xeon).", "r²SCAN relaxation of the stack in our DFT code, 10 runs (224 atoms): 163 to 412 s each on 16 vCPUs (AMD EPYC, Intel Xeon)."]}